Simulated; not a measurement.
{"series": "Core levels after adsorption of compounds of Ga on α-cristobalite SiO₂(101) with 2.4 OSiMe₃ and 2.4 OH per nm²", "what_changes": "the ligands", "about": "These values are gathered from the members' own records, and the series may have further members that aren't given here. A pair of members is compared in the methods that have both. The methods disagree on it if two put it in opposite orders, each by more than any stated margin, and it's otherwise too close to tell if one is within that margin. Signs are counted likewise. A percentage is null where the mean size is within the margin. Agreement between methods doesn't show that they're right.", "quantities": [{"quantity": "Ga 2p3/2 binding energy from the clean face's vacuum level, in eV", "methods_and_checks": ["Plane-wave PAW DFT in VASP 6.6.1, as the difference of total energies with and without a core hole, corrected on a surface for the hole's periodic images. Each functional takes the same structure, which r²SCAN+rVV10 in our DFT code relaxed, mostly from a learned potential's proposal. Each element's binding energies are tied to one measured line, so the functionals' agreement on their size shows little, and it's their changes between members that test them. The runs have a frozen core, and on our test molecules r²SCAN's 2p shifts of Al, Si, P and S were on average 6 to 7% larger than all-electron PySCF's, by up to 0.6 eV, and some metals' were off by as large a share or more. A small shift whose initial- and final-state parts nearly cancel can be off by a larger one. A member with unlike atoms of an element gives the sort that its note names. Unless the quantity names an element, that atom can be of another element from one member to the next, as the one that binds comes first. Outside metals each face has its own zero, its vacuum level, so a change of binding energy between faces includes that of their potentials, and spectra wouldn't show it as it stands. Members can differ in their site and coverage, and their own records have the known errors."], "members": [{"member": "GaCl3", "note": "2p3/2 of Ga in GaCl3, bonded to 3 Cl, and to O of the surface; its sort is unchecked against measurements", "r²SCAN": 1123.91, "HSE06": 1123.98, "PBEsol": 1123.62}, {"member": "GaMe3", "note": "2p3/2 of Ga in GaMe3, bonded to 3 C, and to O of the surface; its sort is unchecked against measurements", "r²SCAN": 1121.3, "HSE06": 1121.27, "PBEsol": 1121.15}], "agreement": {"margin": 0.1, "all methods": {"on_each_member's_sign": {"agree": 2, "disagree": 0}, "on_each_pair's_order": {"agree": 1, "disagree": 0}}, "HSE06 against r²SCAN": {"on_each_member's_sign": {"agree": 2, "disagree": 0}, "on_each_pair's_order": {"agree": 1, "disagree": 0}, "mean_difference": 0.02, "mean_absolute_difference_as_percent_of_the_mean_size": 0.0, "mean_absolute_difference_in_changes_between_members_as_percent_of_their_mean_size": 3.8}, "PBEsol against r²SCAN": {"on_each_member's_sign": {"agree": 2, "disagree": 0}, "on_each_pair's_order": {"agree": 1, "disagree": 0}, "mean_difference": -0.22, "mean_absolute_difference_as_percent_of_the_mean_size": 0.0, "mean_absolute_difference_in_changes_between_members_as_percent_of_their_mean_size": 5.4}}}, {"quantity": "shift from the substrate's own line, of a surface atom that the species has changed, in eV", "methods_and_checks": ["Plane-wave PAW DFT in VASP 6.6.1, as the difference of total energies with and without a core hole, corrected on a surface for the hole's periodic images. Each functional takes the same structure, which r²SCAN+rVV10 in our DFT code relaxed, mostly from a learned potential's proposal. Each element's binding energies are tied to one measured line, so the functionals' agreement on their size shows little, and it's their changes between members that test them. The runs have a frozen core, and on our test molecules r²SCAN's 2p shifts of Al, Si, P and S were on average 6 to 7% larger than all-electron PySCF's, by up to 0.6 eV, and some metals' were off by as large a share or more. A small shift whose initial- and final-state parts nearly cancel can be off by a larger one. A member with unlike atoms of an element gives the sort that its note names. Unless the quantity names an element, that atom can be of another element from one member to the next, as the one that binds comes first. Outside metals each face has its own zero, its vacuum level, so a change of binding energy between faces includes that of their potentials, and spectra wouldn't show it as it stands. Members can differ in their site and coverage, and their own records have the known errors."], "members": [{"member": "GaCl3", "note": "1s of surface O bonded to H and Si, and to Ga of the species; its sort is unchecked against measurements", "r²SCAN": 2.0, "HSE06": 2.01, "PBEsol": 1.88}, {"member": "GaMe3", "note": "1s of surface O bonded to H and Si, and to Ga of the species; its sort is unchecked against measurements", "r²SCAN": 1.05, "HSE06": 1.05, "PBEsol": 0.97}], "agreement": {"margin": 0.1, "all methods": {"on_each_member's_sign": {"agree": 2, "disagree": 0}, "on_each_pair's_order": {"agree": 1, "disagree": 0}}, "HSE06 against r²SCAN": {"on_each_member's_sign": {"agree": 2, "disagree": 0}, "on_each_pair's_order": {"agree": 1, "disagree": 0}, "mean_difference": 0.005, "mean_absolute_difference_as_percent_of_the_mean_size": 0.3, "mean_absolute_difference_in_changes_between_members_as_percent_of_their_mean_size": 1.1}, "PBEsol against r²SCAN": {"on_each_member's_sign": {"agree": 2, "disagree": 0}, "on_each_pair's_order": {"agree": 1, "disagree": 0}, "mean_difference": -0.1, "mean_absolute_difference_as_percent_of_the_mean_size": 6.6, "mean_absolute_difference_in_changes_between_members_as_percent_of_their_mean_size": 4.2}}}]}